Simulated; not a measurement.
{"formula": "La5YAg6", "space_group": "Cmmm", "property": "plasma frequency and Fermi velocity", "method": {"name": "r²SCAN", "program": "The DFT code and BoltzTraP2 26.3.1", "known_error": "In our tests on 28 metals, its plasma frequencies missed the measured ones by 13% in the median and were mostly too high, most of all in the magnets Fe and FeSn, at 1.7 and 2.6 times the measured."}, "notes": ["BoltzTraP2 interpolated the bands from 5484 irreducible k-points. The sums over the Fermi surface are at 300 K, without spin–orbit coupling. The plasma frequency is Drude's, unscreened. All electrons are taken to have one mean free path λ, which isn't calculated. Correlations that make electrons heavier are left out."], "values": {"plasma_frequency_eV": 4.12, "rms_fermi_velocity_1e5_m_per_s": 4.97, "resistivity_times_mean_free_path_1e-16_ohm_m2": 15.0, "lowest_plasma_frequency_eV": 3.89, "highest_plasma_frequency_eV": 4.28, "resistivity_times_mean_free_path_along_best_axis_1e-16_ohm_m2": 13.7, "resistivity_times_mean_free_path_along_worst_axis_1e-16_ohm_m2": 17.0}, "structure": {"cell": {"a": 5.339, "b": 16.084, "c": 7.574}, "sites": [["La", "2a", 0, 0, 0], ["La", "4i", 0, 0.3311, 0], ["La", "4j", 0, 0.3326, 0.5], ["Y", "2d", 0, 0, 0.5], ["Ag", "4l", 0, 0.5, 0.2661], ["Ag", "8n", 0, 0.1595, 0.2575]], "relaxed_in": "r²SCAN", "starting_structure": "a calculated one from the Alexandria database"}, "ground_state": {"method": "r²SCAN", "program": "dft", "energy_above_hull_meV_per_atom": 12, "magnetic_order": "none"}, "notes_on_the_results": {"notes": ["The plasma frequency is 4.28 eV along a, 4.19 along b and 3.89 along c, with a root mean square of 4.12. On their own k-mesh, these sums have 0.71 states per eV and atom at the Fermi level.", "The resistivity times λ is 13.7 × 10⁻¹⁶ Ω m² along a, 14.5 along b and 17.0 along c, with a harmonic mean of 15.0."]}, "run_times": {"this_property": ["r²SCAN single point with band energies, 19 runs (12 atoms, 144 k-points): from 17 s (bands at 50 k-points) to 61 s (bands at 735 k-points) on 16 vCPUs, summing to 15 min.", "BoltzTraP2, band interpolation and Boltzmann transport, 5 runs (12 atoms, 12 bands): from 3 s (50 irreducible k-points) to 18 s (1,881 irreducible k-points) on 4 vCPUs (AMD EPYC), summing to 33 s.", "BoltzTraP2, band interpolation and Boltzmann transport (12 atoms, 12 bands, 5,484 irreducible k-points): 89 s on 32 vCPUs (AMD EPYC).", "Together these used 4.7 vCPU-hours."]}}